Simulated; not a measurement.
{"film": "porous organosilicate glass (SiCOH) with two methyl groups to three Si", "guest": "Pb", "method": "Plane-wave PAW DFT in our DFT code, at Γ, in fixed periodic cells with one added atom of the guest. Many starts were proposed by a learned potential, and r²SCAN found every structure here, with a cutoff of 330 eV, coarse grids and a held total spin. Energies are single points at those structures, with a free spin and the program's search for lower electronic states, in r²SCAN, r²SCAN+rVV10 and PBEsol at 570 eV, and in HSE06 and DD-PBE0 at 510 eV. (The cutoffs are smooth, and the program's warnings quote their upper ends, 10% higher.) Another method may prefer another site, spin or path than r²SCAN's. DD-PBE0 is PBE0 with 1/ε∞ of exact exchange, here 0.54. A full shell with a wide gap was tested for a magnetic state only in r²SCAN. There is no spin–orbit coupling, and no thermal or zero-point term. A cell's highest filled and lowest empty Kohn–Sham levels are given where they lie at the guest, shifted for its images, which can put them outside the gap.", "cells": "The film is modelled by 5 periodic cells, with no surface, which were chosen from 12 for a low energy and a wide gap. Each was built from chosen groups, with no dangling bond, by Wooten, Winer and Weaire's bond switching on our own rough springs, at a chosen 1.12 g/cm³ and around a pore about 1 nm wide, so its chemistry is assumed, and a deposited film has more defects. The learned potential PET-MAD-S 1.6 then relaxed each, with or without a brief anneal, and kept whichever of 50 or more local disturbances lowered it, and r²SCAN+rVV10 relaxed it to zero stress. This record uses 3 of them.", "check_against_measurements": "We found no measured energy of solution or charge level to check these against. Ten ions' bonds in silica, two silicate glasses and As₂Se₃ were a mean of 3.7% from those in X-ray absorption, and mostly too long, which missed our mark of 3%. The measured ions have compensating charges nearby, which these lack, and six are in a glass of another composition.", "known_errors": "Cells scatter by a median 0.14 eV, and in 10 trials another seed's first search moved the stablest energy by a mean of 0.15 eV (each about 6% of a typical one), and at worst by 0.65 eV. In cells four times as large, 9 energies at charge +1 moved by a mean of 0.02 eV (about 1%), 16 at +2 by 0.10 eV (2%), and 10 at higher charges by 0.25 eV (5%), and at worst by 0.53 eV. About a tenth of charged sites have a potential that is centred away from the guest, and can be further off. VASP's r²SCAN, at the same structures, differed from 21 energies of solution by a mean of 0.04 eV (1.5%). A search twice as hard found a site over 0.1 eV lower for 16 of 81 charges, and ended that much higher for 3. Real films have rarer and deeper sites, and other defects, than a few small cells do, and their density may differ.", "film_alone": {"atoms_in_a_cell": {"Si": 27, "C": 18, "O": 45, "H": 54}, "density_g_per_cm3": 1.29, "r²SCAN_permittivity_at_Γ_as_a_median_of_three_cells": {"static": 2.59, "optical": 1.85}, "gap_at_Γ_eV": {"r²SCAN": 6.39, "r²SCAN+rVV10": 6.26, "PBEsol": 5.65, "HSE06": 7.02, "DD-PBE0": 10.24}}, "definitions": "An energy of solution is that of moving one atom from its own crystal (fcc Pb, relaxed in each semilocal method on a dense mesh), or from the vacuum, to the lowest site found in a cell. Any electrons go to or from the middle of that method's gap. A real contact sets another Fermi level, and each eV higher adds the charge × 1 eV, so a negative energy needn't mean that the metal dissolves. A charge is the whole cell's, and needn't be the guest's oxidation state. Its images are corrected by Kumagai and Oba's scheme. Charges from 0 to +2 were tried. A learned potential relaxed over 100 starts in a cell, in its voids and its bonds, and at each charge r²SCAN relaxed the lowest few and some others. The guest replaces no atom, so a slow reaction with the film could end lower. A charge has values only if r²SCAN leaves no loose electron, hole or spin in the film in at least half of the cells, though the film's own bonds may take up or give a pair of electrons. A level under 0 or over the gap lies in a band. Two of the film's atoms count as bonded up to 0.33 Å over their covalent radii's sum, unless both are Si, Ge, B or P and they share two or more N, O or C neighbours. A bond is listed as broken or made only if their distance also changes by over 0.5 Å, and a metal's contacts with metals, Si or Ge aren't listed.", "stablest_charge_at_mid-gap": {"r²SCAN": "+1", "r²SCAN+rVV10": "+1", "PBEsol": "+1", "HSE06": "+1", "DD-PBE0": "+1"}, "its_mean_energy_of_solution_eV": {"from_its_crystal": {"r²SCAN": 2.01, "r²SCAN+rVV10": 1.94, "PBEsol": 2.28}, "from_the_free_atom": {"r²SCAN": -0.8, "r²SCAN+rVV10": -1.16, "PBEsol": -1.06, "HSE06": -0.97, "DD-PBE0": -1.36}}, "references'_moments_μB": {"the_free_atom": 2.0}, "mean_charge_levels_over_the_valence_edge_eV": {"r²SCAN": {"+2/+1": 1.65, "+1/0": 3.45}, "r²SCAN+rVV10": {"+2/+1": 1.72, "+1/0": 3.45}, "PBEsol": {"+2/+1": 1.65, "+1/0": 3.04}, "HSE06": {"+2/+1": 2.3, "+1/0": 4.18}, "DD-PBE0": {"+2/+1": 4.24, "+1/0": 6.35}}, "methods_agree_on": {"the_stablest_charge": true, "the_sign_from_its_crystal": true, "the_sign_from_the_free_atom": true}, "by_charge": {"0": {"mean_from_its_crystal_eV": {"r²SCAN": 2.26, "r²SCAN+rVV10": 2.26, "PBEsol": 2.5}, "mean_from_the_free_atom_eV": {"r²SCAN": -0.55, "r²SCAN+rVV10": -0.84, "PBEsol": -0.85, "HSE06": -0.29, "DD-PBE0": -0.13}, "r²SCAN_lowest_sites": {"cell 1": {"from_its_crystal_eV": 2.25, "film's_bonds_changed": {"broken": {"C–H": 1}}, "neighbours_Å": "H 1.88, C 2.36", "guest's_Bader_charge_e": 0.9, "cell's_moment_μB": 0, "highest_filled_level": {"over_the_film's_valence_edge_eV": 2.46, "share_on_the_guest": 0.38}, "lowest_empty_level": {"over_the_film's_valence_edge_eV": 5.72, "share_on_the_guest": 0.53}, "atoms_within_3.6_Å_of_the_guest_xyz": "H -1.07 1.54 0.07; C 0.28 0.26 -2.33; O -2.49 -1.33 0.10; H 0.01 -0.68 -2.81; H -0.36 1.07 -2.68; Si 2.05 0.59 -2.48; O 2.49 1.71 -1.36; O -2.43 -0.32 2.55; O -1.28 -2.90 -1.61"}, "cell 2": {"from_its_crystal_eV": 2.29, "film's_bonds_changed": {"broken": {"C–H": 1}}, "neighbours_Å": "H 1.85, C 2.35, O 2.60", "guest's_Bader_charge_e": 0.83, "cell's_moment_μB": 0, "highest_filled_level": {"over_the_film's_valence_edge_eV": 1.97, "share_on_the_guest": 0.37}, "lowest_empty_level": {"over_the_film's_valence_edge_eV": 5.52, "share_on_the_guest": 0.48}, "atoms_within_3.6_Å_of_the_guest_xyz": "H -0.32 -1.53 0.98; C 2.26 -0.57 -0.29; O 0.90 0.78 2.32; H -0.69 -2.30 -1.34; H 2.80 0.36 -0.08; H 2.41 -0.82 -1.34; H 0.66 3.09 0.03; Si 2.71 -1.91 0.86; H 0.78 -2.44 -2.34; C 0.04 -2.99 -1.76; H -0.63 3.24 1.23; C 0.45 3.34 1.07; Si 1.40 2.35 2.29; Si 1.40 -0.50 3.28"}, "cell 3": {"from_its_crystal_eV": 2.23, "film's_bonds_changed": {"broken": {"C–H": 1}}, "neighbours_Å": "H 1.86, C 2.37", "guest's_Bader_charge_e": 0.86, "cell's_moment_μB": 0, "highest_filled_level": {"over_the_film's_valence_edge_eV": 2.1, "share_on_the_guest": 0.4}, "lowest_empty_level": {"over_the_film's_valence_edge_eV": 5.49, "share_on_the_guest": 0.52}, "atoms_within_3.6_Å_of_the_guest_xyz": "H -0.51 -0.03 1.78; C 2.13 -0.89 0.56; O 0.87 2.67 0.38; H -0.44 -2.48 1.34; H 2.55 -1.23 -0.38; H 1.93 -1.74 1.21; H -0.88 -3.07 -0.29; O -1.68 2.69 0.58; Si 3.17 0.35 1.35; C -0.87 -3.31 0.78"}}}, "+1": {"mean_from_its_crystal_eV": {"r²SCAN": 2.01, "r²SCAN+rVV10": 1.94, "PBEsol": 2.28}, "mean_from_the_free_atom_eV": {"r²SCAN": -0.8, "r²SCAN+rVV10": -1.16, "PBEsol": -1.06, "HSE06": -0.97, "DD-PBE0": -1.36}, "r²SCAN_lowest_sites": {"cell 1": {"from_its_crystal_eV": 1.83, "charge_correction_in_that_eV": 0.49, "film's_bonds_changed": "none", "neighbours_Å": "O 2.61, O 2.70", "guest's_Bader_charge_e": 0.86, "cell's_moment_μB": 1.0, "guest's_Hirshfeld_moment_μB": 0.76, "highest_filled_level": {"over_the_film's_valence_edge_eV": 2.12, "share_on_the_guest": 0.66}, "lowest_empty_level": {"over_the_film's_valence_edge_eV": 3.84, "share_on_the_guest": 0.61}, "atoms_within_3.6_Å_of_the_guest_xyz": "O 0.53 2.55 -0.15; O -0.10 0.91 2.54; O 0.86 -0.65 -2.57; O 0.17 -1.63 2.41; O 2.16 1.43 -1.80; H 3.06 -1.35 -0.52; Si 0.64 -0.36 3.31; Si 2.39 -0.02 -2.48; O -1.51 2.79 1.45; Si 1.90 2.84 -1.07; H 2.81 -0.03 2.22"}, "cell 2": {"from_its_crystal_eV": 2.04, "charge_correction_in_that_eV": 0.5, "film's_bonds_changed": "none", "neighbours_Å": "O 2.57, O 2.64, O 2.71", "guest's_Bader_charge_e": 0.82, "cell's_moment_μB": 1.0, "guest's_Hirshfeld_moment_μB": 0.84, "highest_filled_level": {"over_the_film's_valence_edge_eV": 1.83, "share_on_the_guest": 0.77}, "lowest_empty_level": {"over_the_film's_valence_edge_eV": 3.53, "share_on_the_guest": 0.57}, "atoms_within_3.6_Å_of_the_guest_xyz": "O -0.61 -2.45 0.49; O 2.63 0.29 0.03; O 1.71 -1.78 1.11; O -2.65 -1.04 -0.01; H 1.15 2.72 -1.33; Si 0.73 -3.07 1.23; Si -2.22 -2.59 0.20; Si 3.17 -1.06 0.82; H -2.59 1.52 -1.72"}, "cell 3": {"from_its_crystal_eV": 2.16, "charge_correction_in_that_eV": 0.52, "film's_bonds_changed": "none", "neighbours_Å": "O 2.51, O 2.54", "guest's_Bader_charge_e": 0.83, "cell's_moment_μB": 1.0, "guest's_Hirshfeld_moment_μB": 0.83, "highest_filled_level": {"over_the_film's_valence_edge_eV": 1.73, "share_on_the_guest": 0.73}, "lowest_empty_level": {"over_the_film's_valence_edge_eV": 3.49, "share_on_the_guest": 0.61}, "atoms_within_3.6_Å_of_the_guest_xyz": "O -0.55 2.29 -0.87; O -0.67 1.88 1.57; O 0.55 0.91 -2.72; O -0.28 -0.02 3.21; H 0.70 -2.10 -2.35; H 3.24 0.19 0.39; Si -0.76 3.16 0.52; Si 0.08 2.45 -2.40; H 2.33 -1.40 -2.22; Si -0.88 1.48 3.15"}}}, "+2": {"mean_from_its_crystal_eV": {"r²SCAN": 3.55, "r²SCAN+rVV10": 3.35, "PBEsol": 3.46}, "mean_from_the_free_atom_eV": {"r²SCAN": 0.74, "r²SCAN+rVV10": 0.26, "PBEsol": 0.11, "HSE06": 0.24, "DD-PBE0": -0.48}, "r²SCAN_lowest_sites": {"cell 1": {"from_its_crystal_eV": 3.28, "charge_correction_in_that_eV": 2.11, "film's_bonds_changed": "none", "neighbours_Å": "O 2.50, O 2.58, O 2.58, O 2.66", "guest's_Bader_charge_e": 1.53, "cell's_moment_μB": 0, "lowest_empty_level": {"over_the_film's_valence_edge_eV": 2.28, "share_on_the_guest": 0.51}, "atoms_within_3.6_Å_of_the_guest_xyz": "O -2.47 -0.05 -0.38; O -0.35 -2.26 1.18; O -0.31 0.55 2.51; O -1.10 -1.44 -1.95; O 2.07 0.23 1.76; O 1.04 -2.36 -0.92; H -0.23 2.19 -1.77; H -0.32 0.89 -3.01; Si 1.02 -2.99 0.60; Si -2.69 -1.23 -1.56; C 0.08 1.87 -2.77; Si 1.23 0.77 3.09; Si 0.03 -2.61 -2.22; O -2.72 1.19 1.91; Si -1.88 0.32 3.00; O 2.23 -2.38 1.46"}, "cell 2": {"from_its_crystal_eV": 3.54, "charge_correction_in_that_eV": 2.03, "film's_bonds_changed": "none", "neighbours_Å": "O 2.44, O 2.46, O 2.51, O 2.60", "guest's_Bader_charge_e": 1.53, "cell's_moment_μB": 0, "lowest_empty_level": {"over_the_film's_valence_edge_eV": 1.89, "share_on_the_guest": 0.58}, "atoms_within_3.6_Å_of_the_guest_xyz": "O -1.49 1.67 0.97; O 0.94 2.11 -0.83; O 2.36 0.63 0.59; O 0.06 0.56 2.54; O 2.07 -1.83 0.06; Si 2.83 -0.87 1.14; O -2.95 0.82 -0.93; H 0.18 -2.15 -2.40; Si 2.48 2.12 -0.13; Si -1.20 1.64 2.61; Si -2.46 2.20 -0.27; H 1.47 -1.00 -2.83; O 2.06 -1.06 2.54; O -1.48 2.90 -1.34; C 1.24 -2.05 -2.63"}, "cell 3": {"from_its_crystal_eV": 3.83, "charge_correction_in_that_eV": 2.07, "film's_bonds_changed": "none", "neighbours_Å": "O 2.44, O 2.46, O 2.55, O 2.65", "guest's_Bader_charge_e": 1.51, "cell's_moment_μB": 0, "lowest_empty_level": {"over_the_film's_valence_edge_eV": 2.04, "share_on_the_guest": 0.52}, "atoms_within_3.6_Å_of_the_guest_xyz": "O 1.87 1.17 1.04; O -1.78 1.67 0.29; O -0.42 1.76 -1.79; O -0.87 0.71 2.40; O -1.13 -1.79 1.91; O 1.14 -0.81 2.54; Si -0.43 -0.77 2.96; H 2.05 -0.02 -2.36; Si -1.77 2.52 -1.16; Si -1.85 1.95 1.94; Si 2.35 0.31 2.42; H -3.31 -0.77 0.03; Si 1.07 2.28 -2.33; O 1.76 2.84 -0.97; H -2.60 -2.16 -0.84"}}}}, "doubts": ["The cells are too small for a higher charge, which may be stabler."], "run_times": ["the guest's starting places, by geometry alone, 3 runs: 27 to 30 s each on 4 vCPUs (Intel Xeon).", "relaxations with a learned potential, and not DFT, 18 runs (145 atoms): 6 to 45 s each on one shared H100.", "relaxations at each charge, in r²SCAN at the searches' cutoff, in our DFT code, 3 runs (145 atoms): 2,169 to 6,417 s each on 8 vCPUs (AMD EPYC, Intel Xeon).", "single points in r²SCAN, then r²SCAN+rVV10, then PBEsol, with the search for lower states, in our DFT code, 12 runs (144 to 145 atoms): 53 to 852 s each on 8 vCPUs (AMD EPYC, Intel Xeon).", "single points in HSE06, then DD-PBE0, with the search for lower states, in our DFT code, 3 runs (144 atoms): 16 to 21 s each on one H200.", "single points in HSE06, then DD-PBE0, with the search for lower states, in our DFT code, 9 runs (145 atoms): 16 to 43 s each on one H100.", "relaxations of the film with the guest taken out, in r²SCAN at the searches' cutoff, in our DFT code, 3 runs (144 atoms): 306 to 381 s each on 4 vCPUs (AMD EPYC).", "single points in r²SCAN, with the search for lower states, in our DFT code (144 atoms): 227 s on 8 vCPUs (Intel Xeon).", "the free atom in r²SCAN, in our DFT code (1 atoms): 520 s on 8 vCPUs (AMD EPYC).", "the free atom in r²SCAN+rVV10, in our DFT code (1 atoms): 533 s on 8 vCPUs (AMD EPYC).", "the free atom in PBEsol, in our DFT code (1 atoms): 472 s on 8 vCPUs (AMD EPYC).", "the free atom in HSE06, in our DFT code (1 atoms): 110 s on 8 vCPUs (AMD EPYC).", "the free atom in DD-PBE0, in our DFT code (1 atoms): 110 s on 8 vCPUs (Intel Xeon).", "the guest's own crystal, relaxed in r²SCAN, in our DFT code (1 atoms): 16 s on 8 vCPUs (AMD EPYC).", "the guest's own crystal, relaxed in r²SCAN+rVV10, in our DFT code (1 atoms): 16 s on 8 vCPUs (AMD EPYC).", "the guest's own crystal, relaxed in PBEsol, in our DFT code (1 atoms): 12 s on 8 vCPUs (AMD EPYC)."]}